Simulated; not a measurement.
{"formula": "Cu2HgGeS4", "space_group": "I-42m", "property": "surface energy and band edges", "of": {"face": "(1 0 1)", "terminations": ["Hg, with S at 0.68 Å beneath it as cut", "S, with Cu at 0.54 Å beneath it as cut"]}, "method": {"name": "r²SCAN on a slab", "program": "dft"}, "notes": ["The cut breaks 6.1 Cu–S (2.30 Å) and 6.1 Hg–S (2.57 Å) bonds per nm², for the two new faces together.", "The slab's two sides differ, so its energy and stress are their means, and any pair of numbers is in the order of the terminations.", "The slab is bare and stoichiometric. A learned potential (PET-OMat) chose its cut.", "The values leave out spin–orbit coupling.", "The remaining notes are on the crystal's structure and ground state.", "The ground state's two gaps alone don't show whether spin–orbit coupling has inverted the bands.", "r²SCAN puts Cu's and Ag's filled d levels too high, so such a compound's gap is typically 0.6 to 1.1 eV too narrow, and can close."], "caution": "Some of these results are doubtful; see the notes after them.", "structure": {"cell": {"a": 5.507, "c": 10.494}, "sites": [["Cu", "4d", 0, 0.5, 0.25], ["Hg", "2a", 0, 0, 0], ["Ge", "2b", 0, 0, 0.5], ["S", "8i", 0.2251, 0.2251, 0.365]], "relaxed_in": "r²SCAN", "starting_structure": "a measured one from the Crystallography Open Database", "slab": {"atoms": 40, "thickness_A": 24.4, "surface_cell": {"a": 5.51, "b": 6.53, "gamma": 114.9}}}, "values": {"mean_surface_energy_J_per_m2": null, "ionisation_energy_eV": null, "electron_affinity_eV": null}, "ground_state": {"method": "r²SCAN", "program": "dft", "energy_above_hull_meV_per_atom": 0, "magnetic_order": "none"}, "notes_on_the_results": {"notes": ["As cut, the slab seems to have an electric field inside, from a polar cut or from charge that passes between its sides, and it wasn't relaxed. Another termination of this face needn't have one. Such a field tilts a slab's levels, and makes its energy depend on its thickness. So its figures are unreliable, and none is given as a value."], "on_the_method": {"known_error": "None applies, since it gives no value."}}, "run_times": {"this_property": ["The learned potential PET-OMat, first guess at the structure, which DFT may not use (8 atoms): 12 s on 4 vCPUs (Intel Xeon).", "The learned potential PET-OMat, screening and relaxations of candidate slabs, 3 runs (at most 128 atoms): from 45 s (1 face) to 4.5 min (12 faces) on 16 vCPUs (Intel Xeon), summing to 6.2 min.", "r²SCAN relaxation in a fixed cell, 8 runs (cell with vacuum): from 59 s (24 atoms, 16 k-points, 4 steps) to 29 min (80 atoms, 12 k-points, 4 steps) on 16 vCPUs, summing to 71 min.", "r²SCAN single point, 10 runs: from 16 s (8 atoms, 252 k-points) to 3.0 min (24 atoms, 36 k-points, cell with vacuum) on 4 vCPUs, summing to 12 min.", "r²SCAN single point, 15 runs: from 26 s (24 atoms, 25 k-points, cell with vacuum) to 9.7 min (80 atoms, 15 k-points, cell with vacuum) on 16 vCPUs, summing to 53 min.", "r²SCAN single point (80 atoms, 54 k-points, cell with vacuum): 9.7 min on 32 vCPUs (AMD EPYC).", "r²SCAN single point with band energies, 4 runs (cell with vacuum): from 3.1 min (32 atoms, 36 k-points, bands at 28 k-points) to 25 min (80 atoms, 18 k-points, bands at 18 k-points) on 16 vCPUs (AMD EPYC), summing to 41 min.", "r²SCAN single point with band energies, 2 runs (8 atoms, bands at 1 k-point): 7 s (5×5×5 k-mesh) and 7 s (147 k-points) on 4 vCPUs (AMD EPYC).", "HSE06 single point with band energies (8 atoms, 5×5×5 k-mesh, bands at 2 k-points): 42 s on 16 vCPUs (Intel Xeon).", "HSE06 single point, 4 runs (cell with vacuum): from 5.2 min (24 atoms, 9 k-points) to 2.0 h (48 atoms, 6 k-points) on 16 vCPUs (AMD EPYC), summing to 3.0 h.", "Together these used 101 vCPU-hours.", "These runs were for 6 cuts of its faces together."]}}